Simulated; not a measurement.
{"molecule": "La(iPr-fmd)", "what": "The cross section and rate for the ionisation of (N,N'-diisopropylformamidinato)lanthanum by electrons, with its polarisability, in the gas", "formula": "C7H15LaN2", "ligands": {"iPr-fmd": "N,N'-diisopropylformamidinato"}, "about": "Each species is calculated as one molecule in vacuum, in its lowest form found. Molecules are chosen to fill series, and some have never been made.", "series": ["The ions of M(iPr-fmd), in the gas", "The ions of LaX, in the gas", "The ions of La(iPr-fmd)ₙ, in the gas"], "method": {"structure": "The lowest form found of the neutral, a singlet, from starts that the learned potential OrbMol-v2 proposed. It was relaxed in ωB97X-D3(BJ), in PySCF.", "cross_section": "The binary-encounter-Bethe (BEB) model of Kim and Rudd (Phys. Rev. A 50, 3954), a formula with no fitted constant, on the binding and kinetic energies of Hartree–Fock orbitals from PySCF 2.15.1. Those are in def2-TZVP. The level with the largest share (99%) of the orbital that ωB97X-D3(BJ)'s ion lacks is moved to ωB97M-V's vertical ionisation energy, as is any that lies above that, and the others keep Hartree–Fock's energies, which are often too deep. The rates depend strongly on those levels, so they're rougher than the peak. It's the total over all the ions that a collision gives, but leaves out excitation followed by autoionisation. Orbitals of like energies are listed together. Atoms beyond Ne have that basis uncontracted, and SBKJC core potentials, after Huo and Kim (Chem. Phys. Lett. 319, 576). Ionisation from those cores is left out.", "on_G₀W₀'s_levels": "The same sum, on ωB97X-D3(BJ)'s orbitals in that basis, with their binding energies from PySCF's G₀W₀ (density-fitted, by analytic continuation), and with no level moved. Each estimates a band of the photoelectron spectrum, without spin–orbit coupling, though beyond about 20 eV a real band often breaks up into satellites. Levels that DFT puts deeper than 40 eV only keep DFT's energies, and are marked so. A level's make-up is Löwdin's, in the free atoms' orbitals.", "dipole_and_polarisability": "ωB97M-V without its VV10 term, in PySCF, with all electrons in x2c-TZVPPall and diffuse functions. The polarisability is the electronic part alone, from the dipole in small static fields."}, "checks_against_measurements": ["On 1 measured peak cross section of a transition metal's compound, BEB on Hartree–Fock's levels is off by 0.30 Å² (2.0%), but that is too few to judge. BEB on G₀W₀'s levels is off by 9.7%.", "The rates, and the cross sections away from the peak, aren't checked.", "On 23 measured first photoelectron bands of transition metals' compounds (mostly closed shells), G₀W₀ is off by a mean of 0.25 eV (2.6%) and at most 0.7 eV, which passes the limit of 5% that was set beforehand. Their deeper levels aren't checked.", "On 16 measured polarisabilities (of hydrides, halides, three metallocenes and OsO4), ωB97M-V is off by a mean of 0.31 Å³ (3.6%), which passes the limit of 6% that was set beforehand, as do its trends. It had no case like this one, so this counts as unchecked."], "doubts": ["Some of these results are doubtful; see the notes after them."], "vertical_ionisation_energy_eV": {"ωB97M-V": 4.61, "PBE0-D3(BJ)": 4.42, "r²SCAN-D4": 4.23, "B2GP-PLYP-D3(BJ)": 4.57}, "Hartree–Fock_orbitals_[binding_eV,kinetic_eV,electrons]": [[4.3, 7.8, 2, "moved to the ionisation energy"], [9.2, 45.2, 2], [11.6, 42.0, 2], [12.4, 37.2, 2], [12.9, 35.9, 2], [13.5, 32.2, 4], [13.5, 39.2, 2], [14.1, 30.7, 2], [14.8, 26.9, 4], [14.8, 32.9, 4], [15.8, 29.2, 2], [16.5, 28.5, 6], [18.5, 32.4, 4], [21.1, 33.7, 2], [21.3, 38.7, 2], [23.0, 41.5, 2], [25.5, 35.0, 4], [27.4, 39.3, 2], [28.1, 24.3, 2], [28.2, 28.6, 4], [29.3, 34.1, 2], [32.3, 47.1, 2], [35.0, 47.5, 2], [49.2, 17.2, 2], [306.2, 435.9, 14], [423.0, 601.8, 4]], "BEB_cross_section_Å²": {"8 eV": 5.62, "10 eV": 7.65, "12 eV": 9.16, "15 eV": 11.5, "20 eV": 16.4, "30 eV": 23.2, "50 eV": 28.5, "70 eV": 29.1, "100 eV": 27.6, "200 eV": 21.4, "500 eV": 12.3, "1000 eV": 7.43}, "its_peak": {"eV": 65, "Å²": 29.2}, "BEB_rate_coefficient_for_Maxwellian_electrons_m³_per_s": {"kT = 2 eV": {"value": 1.2e-14, "with_the_methods'_highest_and_lowest_ionisation_energies": [1.2e-14, 1.7e-14]}, "kT = 3 eV": {"value": 3.6e-14, "with_the_methods'_highest_and_lowest_ionisation_energies": [3.6e-14, 4.6e-14]}, "kT = 5 eV": {"value": 1e-13, "with_the_methods'_highest_and_lowest_ionisation_energies": [1e-13, 1.2e-13]}, "kT = 10 eV": {"value": 3e-13, "with_the_methods'_highest_and_lowest_ionisation_energies": [3e-13, 3.3e-13]}}, "on_G₀W₀'s_levels": {"G₀W₀_levels_[binding_eV,kinetic_eV,electrons,make-up]": [[4.7, 9.5, 2, "75% La 6s"], [8.2, 47.2, 2, "81% N 2p"], [10.2, 42.9, 2, "57% N 2p"], [11.1, 39.0, 2, "35% N 2p, 26% H 1s"], [11.8, 36.2, 2, "75% C 2p"], [12.3, 39.9, 2, "53% C 2p, 24% N 2p"], [12.5, 32.7, 4, "60% C 2p, 34% H 1s"], [12.9, 31.7, 2, "52% C 2p, 28% H 1s"], [13.3, 35.0, 2, "39% C 2p, 28% H 1s"], [13.7, 27.6, 4, "59% C 2p, 37% H 1s"], [13.7, 32.8, 2, "53% C 2p, 34% H 1s"], [14.6, 30.2, 4, "61% C 2p"], [15.2, 28.5, 4, "65% C 2p, 26% H 1s"], [16.6, 32.4, 4, "55% C 2p"], [18.6, 34.0, 2, "41% C 2p, 24% H 1s"], [18.9, 39.9, 2, "29% C 2p, 28% H 1s"], [20.2, 42.2, 2, "31% C 2s, 23% N 2p"], [22.4, 35.9, 4, "48% C 2s, 33% H 1s"], [23.7, 43.3, 2, "38% C 2s, 22% C 2p"], [24.8, 38.1, 2, "47% C 2s"], [25.5, 25.3, 4, "94% La 5p"], [25.6, 28.2, 2, "69% La 5p"], [27.2, 46.1, 2, "35% N 2s, 24% C 2s"], [29.4, 46.8, 2, "39% N 2s, 29% C 2s"], [44.2, 17.4, 2, "98% La 5s", "DFT's"], [280.1, 435.5, 14, "99% C 1s", "DFT's"], [391.8, 601.3, 4, "100% N 1s", "DFT's"]], "BEB_cross_section_Å²": {"8 eV": 5.01, "10 eV": 7.12, "12 eV": 8.91, "15 eV": 12.3, "20 eV": 18.4, "30 eV": 26.6, "50 eV": 32.6, "70 eV": 33.1, "100 eV": 31.3, "200 eV": 24.0, "500 eV": 13.8, "1000 eV": 8.27}, "its_peak": {"eV": 64, "Å²": 33.2}, "BEB_rate_coefficient_for_Maxwellian_electrons_m³_per_s": {"kT = 2 eV": 1.1e-14, "kT = 3 eV": 3.5e-14, "kT = 5 eV": 1e-13, "kT = 10 eV": 3.3e-13}, "agreement": "Its first level, at 4.66 eV, is 1% above ωB97M-V's vertical ionisation energy. Its peak is 14% above that on Hartree–Fock's levels, and its rate at kT = 3 eV is 4% below theirs."}, "in_ωB97M-V": {"dipole_moment_D": 2.42, "mean_polarisability_Å³": 45.6}, "atoms_in_ωB97X-D3(BJ)_Å": "La 0.000 0.000 0.000; C -1.487 3.983 -0.368; C -1.502 3.270 0.985; C -0.395 3.786 1.905; N -1.367 1.831 0.795; C -2.336 1.019 1.173; N -2.190 -0.279 0.990; C -3.245 -1.199 1.399; C -2.718 -2.162 2.463; C -3.790 -1.948 0.183; H -0.533 3.794 -0.887; H -1.600 5.072 -0.243; H -2.301 3.617 -1.013; H -2.479 3.468 1.471; H -0.429 3.279 2.882; H -0.491 4.871 2.069; H 0.593 3.592 1.457; H -3.260 1.423 1.638; H -4.070 -0.608 1.843; H -2.346 -1.612 3.341; H -3.507 -2.858 2.792; H -1.883 -2.757 2.058; H -4.597 -2.640 0.473; H -2.988 -2.536 -0.294; H -4.184 -1.244 -0.567", "notes_on_the_results": {"doubts": ["The methods disagree on the spin of La(iPr-fmd): the triplet is lower in r²SCAN-D4, by up to 0.21 eV. The relaxed La(iPr-fmd) is taken as the singlet in every method."]}, "run_times": ["ωB97X-D3(BJ) relaxations of a neutral species, with its vibrations, and its single points in four functionals and with spin–orbit coupling, and its ions at that structure, its Hartree–Fock orbitals and its dipole in small fields, in PySCF (25 atoms): 2,651 s on 16 vCPUs (AMD EPYC).", "ωB97X-D3(BJ) single points of a neutral and its cation, with the neutral's Hartree–Fock orbitals and G0W0 levels, in PySCF (25 atoms): 347 s on 16 vCPUs (AMD EPYC)."]}